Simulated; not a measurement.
{"formula": "PbZrCl6", "space_group": "C2/m", "property": "refractive index and optical absorption", "method": {"name": "r²SCAN+rVV10 by independent particles, moved to HSE06's gap, without excitons, local fields, phonons or spin–orbit coupling", "program": "dft", "known_error": "In our tests on 54 crystals with direct gaps over 1.2 eV, it missed the refractive index measured below the gap by 3% on average, while Abbe numbers were about a quarter too high, and absorption near the edge was often only half the measured."}, "notes": ["Local fields would lower the index and the absorption most for light polarised perpendicular to its layers. In our tests on four layered semiconductors, that index less the one within the layers was 0.2 to 0.6 too high, so a large birefringence may be half the real one, and a small one many times too small or of the wrong sign. If p, d or f levels of Pb form a band edge, spin–orbit coupling mixes them, which can shrink the spread between polarisations.", "The onsets share the error of HSE06's gap. In our tests on ten halides of Tl or Pb, HSE06 without spin–orbit coupling missed the measured gap by 0.3 eV on average, either way.", "In our tests on five halides of Tl or Pb, HSE06's gap with the coupling was 0.4 to 1.0 eV narrower than the measured one.", "Coordinates of k are in the reciprocal axes of the conventional cell.", "The remaining notes are on the crystal's structure and ground state.", "The gap of a halide in r²SCAN+rVV10 is typically 25 to 35% too narrow, by our tests.", "With spin–orbit coupling a gap in r²SCAN+rVV10 is usually too narrow, so it needn't be nearer the real one than the gap without."], "caution": "Some of these results are doubtful; see the notes after them.", "values": {"refractive_index_at_long_wavelengths": 1.99, "electronic_permittivity": 3.95, "refractive_index_at_589_nm": 2.06, "refractive_index_at_589_nm_by_polarisation": {"along b": 1.96, "at 24° from c": 2.07, "at 39° from a": 2.14}, "birefringence_at_long_wavelengths": 0.146, "birefringence_at_589_nm": 0.18, "abbe_number": 18, "onset_of_direct_absorption_at_1_per_μm_eV": 4.09, "onset_above_band_gap_eV": 0.03, "onset_of_direct_absorption_at_10_per_μm_eV": 4.18, "direct_absorption_at_589_nm_per_μm": 0, "efficiency_of_an_ideal_solar_cell_0.5_μm_thick_by_direct_absorption_percent": 0.0}, "structure": {"cell": {"a": 6.787, "b": 10.642, "c": 6.548, "beta": 105.49}, "sites": [["Pb", "2a", 0, 0, 0], ["Zr", "2d", 0, 0.5, 0.5], ["Cl", "4i", 0.2423, 0, 0.7021], ["Cl", "8j", 0.1977, 0.3358, 0.7375]], "relaxed_in": "r²SCAN+rVV10", "starting_structure": "a calculated one from the Alexandria database"}, "ground_state": {"method": "r²SCAN+rVV10", "program": "dft", "energy_above_hull_meV_per_atom": 30, "magnetic_order": "none"}, "notes_on_the_results": {"notes": ["Every transition is moved up by 0.69 eV, which makes the least direct gap 4.09 eV, as in HSE06. The band gap in HSE06 is 4.06 eV, and without phonons nothing is absorbed between the two.", "The transition across r²SCAN+rVV10's least direct gap, at the zone-boundary point k = (0.5, 0.5, 0), is allowed: its Kane energy 2|p|²/m is 1.58 eV, as a mean over polarisations.", "Some polarisation reaches 1 per μm at 4.09 eV, and at 4.65 eV all of them do, a spread of 0.55 eV. The first polarisation lies at 34° from a and the last along b, 90° apart.", "Up to 11 eV, the mean ε₂, smoothed by 0.1 eV, has peaks of 2.4 at 4.4 eV, 6.6 at 5.5 eV and 4.4 at 7.6 eV.", "Spin–orbit coupling, which is left out, narrows the least direct gap by 0.32 eV, and may move the onsets by as much."]}, "run_times": {"this_property": ["HSE06 single point with band energies (8 atoms, 3×3×3 k-mesh, bands at 8 k-points): 13 s on 16 vCPUs (Intel Xeon).", "r²SCAN+rVV10 single point with independent-particle optics (8 atoms, 84 k-points, 80 bands, k·p interpolation between the k-points): 59 s on 4 vCPUs (Intel Xeon).", "r²SCAN+rVV10 single point with independent-particle optics (8 atoms, 84 k-points, 1 k-point for the optics, 23 empty bands): 12 s on 4 vCPUs (AMD EPYC).", "Together these used 8.2 vCPU-minutes."]}}